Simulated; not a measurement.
{"formula": "CrRh3Zn2", "space_group": "P4/mmm", "property": "magnetic ground state among collinear orders", "method": {"name": "r²SCAN", "program": "dft", "known_error": "On metals of V to Ni other than oxides and halides in our tests, it told rightly whether a magnet has a net moment or is an antiferromagnet in 82 of 96, made strong magnets' net moments 14% too large on average, and gave moments to 13 of 22 that have no magnetic order. Its competing phases and elements may have used any of our builds. Put on one zero, their energies agreed within 0.13 meV per atom in nine of ten, but about one magnetic run in fifty ended in another state."}, "notes": ["The moments are spins alone, and a site's is that within a sphere whose radius is about 0.4 of its atom's shortest bond.", "r²SCAN puts the magnetic metals Cr, Fe and Co too low in energy beside many of their compounds, so one that has been made can seem unstable, most of all where that element is among its competing phases.", "Plain r²SCAN's moments in the antiferromagnetic metals that we tested were about right where the measured ones are large, but 1 to 2 μB too high where those are about 2 μB or less. Plain r²SCAN also gives moments, small or large, to many metals that have no magnetic order."], "caution": "Some of these results are doubtful; see the notes after them.", "values": {"magnetic_order": "antiferromagnetic", "kind_of_order_is_decided_in_this_method": true, "net_moment_μB_per_formula_unit": 0.0, "site_moments_μB": {"Cr": [2.65, -2.65]}, "list_of_orders": [{"order": "the ground state's order (spins opposed in all of the Cr–Cr pairs at 2.99 Å, none at 4.23 Å and none at 8.97 Å)", "energy_meV_per_magnetic_atom": -59}, {"order": "spins opposed in half of the Cr–Cr pairs at 2.99 Å, all at 4.23 Å and none at 8.97 Å", "energy_meV_per_magnetic_atom": -53}, {"order": "spins opposed in all of the Cr–Cr pairs at 2.99 Å, none at 4.23 Å and all at 8.97 Å", "energy_meV_per_magnetic_atom": -49}, {"order": "spins opposed in half of the Cr–Cr pairs at 2.99 Å, all at 4.23 Å and all at 8.97 Å", "energy_meV_per_magnetic_atom": -32}, {"order": "parallel spins", "energy_meV_per_magnetic_atom": 0}]}, "structure": {"cell": {"a": 2.977, "c": 9.06}, "sites": [["Cr", "1a", 0, 0, 0], ["Rh", "1d", 0.5, 0.5, 0.5], ["Rh", "2h", 0.5, 0.5, 0.1664], ["Zn", "2g", 0, 0, 0.3371]], "relaxed_in": "r²SCAN", "starting_structure": "a calculated one from the Alexandria database"}, "ground_state": {"method": "r²SCAN", "program": "dft", "energy_above_hull_meV_per_atom": 19}, "notes_on_the_results": {"notes": ["By their coarse meshes of k-points, the list's energies can be several meV off.", "The crystal lies 19 meV per atom above another structure of this formula, one built by analogy with a form of Rh₃Zn₂Si, in space group Cmmm.", "Spins are opposed in all of the Cr–Cr pairs at 2.98 Å and in none at 4.21 Å. The spins form alternating (110) layers, 2.1 Å apart.", "This is the lowest state found from eight collinear starts. The list's distances and energies, per Cr, are from rougher runs with fewer k-points, on the structure relaxed from parallel spins. With the two compared states relaxed and with the full k-points, this state lies 54 meV per Cr below parallel spins. The list leaves out further states, from −3.1 up."]}}